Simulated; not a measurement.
{"formula": "CaNi2Al", "space_group": "P6_3/mmc", "property": "relaxed structure and formation energy", "method": {"name": "r²SCAN", "program": "dft", "known_error": "On alloys and other crystals with few anions or none in our tests, it missed measured formation enthalpies by 0.05 eV per atom and volumes by 1.5% on average. Its competing phases and elements may have used any of our builds. Put on one zero, their energies agreed within 0.13 meV per atom in nine of ten, but about one magnetic run in fifty ended in another state."}, "notes": ["A learned potential took the relaxation's first steps, and DFT finished it. No distortion of lower symmetry was looked for, except any that an order of spins or orbitals brings, so the crystal may be unstable against one.", "The hull is built from a list of measured and predicted phases of these elements, in the same method. Most of those were relaxed by a learned potential and then loosely by DFT, which in a few left the potential's cell as it was.", "In our tests the cohesive energies of 22 transition metals missed by 0.4 eV per atom on average, and a compound carries its elements' errors in proportion.", "The states at the Fermi level are averaged over about 0.1 eV.", "The formation energy is relative to fcc Ca, ferromagnetic fcc Ni and fcc Al.", "Our list of phases has no other structure of this formula, so none was compared."], "values": {"formation_energy_eV_per_atom": -0.357, "energy_above_hull_meV_per_atom": 41, "cohesive_energy_eV_per_atom": 4.1, "band_gap_eV": 0.0, "states_at_fermi_level_per_eV_per_atom": 0.58, "unenhanced_sommerfeld_coefficient_mJ_per_K2_per_mol_of_atoms": 1.37, "density_g_per_cm3": 4.25, "volume_Å3_per_atom": 18.0, "magnetic_order": "none", "dimensions_of_bonding": 3, "is_polar": false, "nearest_neighbours_Å": {"Ni–Al": 2.4, "Ca–Ni": 2.8}, "neighbours": {"Ca": "8 Ni (2 at 2.80 and 6 at 3.18 Å, the nearest two 180° apart) and 6 Al at 3.42 Å", "Ni": "3 Al at 2.40 Å, 3 Ni at 2.47 Å and 4 Ca (1 at 2.80 and 3 at 3.18 Å)", "Al": "6 Ni at 2.40 Å and 6 Ca at 3.42 Å [distorted icosahedron]"}, "lowest_mixture_of_other_formulas": [{"formula": "Ca3Ni2", "space_group": "C2/m", "share_of_atoms": 0.417, "formation_energy_eV_per_atom": -0.102, "structure_is_from": "our own calculations"}, {"formula": "Ni5Al3", "space_group": "Cmmm", "share_of_atoms": 0.333, "formation_energy_eV_per_atom": -0.559, "structure_is_from": "the Materials Project"}, {"formula": "NiAl", "space_group": "Pm-3m", "share_of_atoms": 0.25, "formation_energy_eV_per_atom": -0.676, "structure_is_from": "the Materials Project"}], "energy_above_that_mixture_meV_per_atom": 41}, "structure": {"cell": {"a": 4.109, "c": 9.847}, "sites": [["Ca", "2c", "1/3", "2/3", 0.25], ["Ni", "4f", "1/3", "2/3", 0.5345], ["Al", "2a", 0, 0, 0]], "relaxed_in": "r²SCAN", "before_relaxation": {"source": "a calculated one from the Alexandria database", "space_group": "P6_3/mmc", "cell": {"a": 4.142, "c": 9.828}, "sites": [["Ca", "2c", "1/3", "2/3", 0.25], ["Ni", "4f", "1/3", "2/3", 0.5382], ["Al", "2a", 0, 0, 0]]}}, "notes_on_the_results": {"notes": ["The relaxed crystal is itself among the listed phases, one from Alexandria.", "No lower state came from starting with parallel or opposed spins."]}, "run_times": {"relaxation_and_ground_state": ["The learned potential PET-OMat, first guess at the structure, which DFT may not use (8 atoms): 8 s on 4 vCPUs (AMD EPYC).", "r²SCAN single point, 10 runs (8 atoms): from 7 s (324 k-points, light settings) to 18 s (324 k-points, spin-polarised, light settings) on 4 vCPUs (AMD EPYC), summing to 2.1 min.", "r²SCAN single point, 2 runs (16 atoms, 200 k-points, spin-polarised, light settings): 14 to 16 s each on 16 vCPUs (AMD EPYC).", "r²SCAN relaxation (8 atoms, 324 k-points, 5 steps): 16 s on 4 vCPUs (AMD EPYC).", "r²SCAN single point with band energies (8 atoms, 400 k-points, bands at 138 k-points): 24 s on 4 vCPUs (AMD EPYC).", "Together these used 19 vCPU-minutes."]}}